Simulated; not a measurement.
{"formula": "LiMn(PO4)(OH)", "space_group": "P-1", "property": "orbital make-up of the electronic states", "method": {"name": "r²SCAN+U (U = 1.7 eV on Mn), with Löwdin's projections of the states", "program": "our DFT code", "known_error": "In our tests on eleven compounds of Cr to Ni, VASP's U, which acts on other orbitals than our DFT code's, gave the d states 1 to 9 points more of the valence edge, in one made the lowest empty state another band's, and moved the d states' centre up by up to 0.4 eV and the anion's p down by up to 0.6 in the five where those were compared, while another choice of orbitals often changes a share by 10 to 60% of itself."}, "notes": ["Our DFT code projects the states on free atoms' orbitals, made orthogonal by Löwdin's method, and our own script averages over energy, so counts and shares are approximate.", "A shell's centre is the mean energy of the middle 80% of its filled states, over all its element's atoms, and its marks are the means around their 10% and 90% points. Its count includes its share of the bonds, so a formally empty shell has one too.", "What a shell has below the lowest energy that is counted, as in the 2s bands of N, O and F, is left out, so its count can be short.", "Energies are from the valence-band top, and states are counted down to −12 eV. A shell may have gaps between its marks, so its centre is a mean and needn't be a level. Weight in a distant band can pull a mark far out, and the centre too.", "The U lowers the filled states of the shell that it acts on and raises the empty ones, so these figures depend on its size.", "The shares of the highest filled and the lowest empty state are means over any states that are degenerate with them. Those within 0.3 eV can differ, since a flatter band nearby can outweigh that state.", "The rest of the states lies in shells that aren't named, such as most elements' outer s, or in no orbital, as between the atoms. Most metals' empty p shells aren't projected on, so their neighbours' counts and shares take in part of that weight.", "The remaining notes are on the crystal's structure and ground state.", "In our tests on oxides, the gap in r²SCAN with a U missed measured ones by 0.5 eV on average, and was about as often too wide as too narrow.", "r²SCAN+U can choose the wrong magnetic order, or give one to a crystal that really has none."], "caution": "The crystal's structure or ground state is in some doubt; see the notes after the results.", "values": {"filled_shells": {"Mn 3d": {"electrons_per_atom": 4.9, "centre_eV": -3.7, "lower_mark_eV": -6.3, "upper_mark_eV": -1.0}, "H 1s": {"electrons_per_atom": 0.3, "centre_eV": -6.74, "lower_mark_eV": -7.7, "upper_mark_eV": -4.4}, "P 3p": {"electrons_per_atom": 1.0, "centre_eV": -5.75, "lower_mark_eV": -7.0, "upper_mark_eV": -3.1}, "O 2p": {"electrons_per_atom": 5.1, "centre_eV": -3.7, "lower_mark_eV": -7.0, "upper_mark_eV": -1.3}}, "shares_within_0.3_eV_of_the_valence_band_top_percent": {"O 2p": 57, "Mn 3d": 38, "P 3p": 1, "the rest": 5}, "shares_within_0.3_eV_of_the_conduction_band_bottom_percent": {"Mn 3d": 59, "O 2p": 31, "P 3p": 1, "the rest": 9}, "shares_of_the_highest_filled_state_percent": {"O 2p": 55, "Mn 3d": 39, "P 3p": 1, "the rest": 5}, "shares_of_the_lowest_empty_state_percent": {"Mn 3d": 61, "O 2p": 29, "P 3p": 1, "the rest": 9}}, "structure": {"cell": {"a": 5.116, "b": 5.469, "c": 7.145, "alpha": 106.31, "beta": 108.09, "gamma": 101.35}, "sites": [["Li", "2i", 0.2496, 0.6146, 0.1771], ["Mn", "1a", 0, 0, 0], ["Mn", "1b", 0, 0, 0.5], ["H", "2i", 0.3583, 0.0808, 0.3468], ["P", "2i", 0.3284, 0.6247, 0.7652], ["O", "2i", 0.1219, 0.6407, 0.8805], ["O", "2i", 0.1553, 0.9613, 0.2768], ["O", "2i", 0.2847, 0.7674, 0.6087], ["O", "2i", 0.3148, 0.3287, 0.6614], ["O", "2i", 0.3561, 0.2528, 0.0658]], "relaxed_in": "r²SCAN+U (U = 1.7 eV on Mn)", "starting_structure": "a calculated one from the Materials Project"}, "ground_state": {"method": "r²SCAN+U", "program": "our DFT code", "energy_above_hull_meV_per_atom": 0, "magnetic_order": "antiferromagnetic"}, "notes_on_the_results": {"notes": ["The remaining notes are on the crystal's structure and ground state.", "The electrons with a U may settle in several states, and this is the lowest that a search found in this cell."]}, "run_times": {"this_property": ["Our DFT code, r²SCAN+U single point with density of states (36 atoms, 60 k-points, 630-point k-mesh for the density of states, spin-polarised): 6.2 min on 16 vCPUs (Intel Xeon)."]}}